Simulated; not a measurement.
{"what": "Modifying a surface, as before an etch: added HCl, on α-cristobalite SiO₂(101) with 4.9 single silanols per nm²", "coverage": "1 HCl molecule in the cell, which is 0.6 per nm², or 1/4 for each (1×1) cell of the unreconstructed face", "series": "The coverage changes, through 1, 2, 4, 6 and 8 in the cell.", "method": "Plane-wave PAW DFT in our DFT code, with a smooth cutoff centred on 570 eV, a Γ-centred 2×2 mesh, a dipole correction, and Gaussian smearing of 0.02 eV, extrapolated to zero. Slabs and gases were relaxed in r²SCAN+rVV10. RPBE, rev-vdW-DF2 and HSE06 are single points on the r²SCAN+rVV10 structures and lattice, and of those only rev-vdW-DF2 has dispersion. The cell keeps the untreated lattice, so a modified layer can be strained. Energies have no zero-point, thermal or spin–orbit terms, and none is a barrier. Each slab's energy had a search for lower electronic states, spin-polarised ones included (a lighter one in HSE06). Each gas is the lowest of a few shapes, in each functional's own lowest spin, which needn't be the measured ground state.", "starting_surface": "H₁₆O₆₄Si₃₂, over 163.2 Å². The slab was cut from the bulk crystal, with two sheets of tetrahedra. Its lowest layers are held at the bulk's places, and their cut bonds are capped with H. Its top was annealed with the learned potential PET-MAD-S 1.6, and r²SCAN+rVV10 then chose among several forms.", "search": "Basin hopping with short anneals, on the learned potentials PET-MAD-XS and PET-MAD-S (1.6), which have no spin, tried 3,279 structures, with the added atoms on the surface, in its bonds and beneath it. The lowest structures with other added elements were also tried here, first on a learned potential. The surface's own atoms could move, but none was added or lost. A structure didn't count if a molecule had come off (but for a hydride that hydrogen bonds hold), if two like added atoms had bonded, if one lay among the held atoms, or if it stood over 6 Å above the starting top. DFT calculated 16 of them and relaxed 16, with PET-MAD-S choosing the optimiser's steps. The lowest in this cell needn't be the real surface's form, nor one that it can reach.", "known_errors": "This surface's values haven't been checked against measurements. On elemental metals, r²SCAN+rVV10 overbound 14 measured adatoms by a mean 12% of their bonds (0.41 eV), and RPBE erred by 5%. Against nine measured enthalpies of reactions among main-group gases, the bare electronic energies were off by a mean 2% (0.16 eV) in r²SCAN+rVV10, 8% in RPBE, 5% in rev-vdW-DF2 and 2% in HSE06. Against four of tungsten's fluorides, which also lack spin–orbit coupling, r²SCAN+rVV10 overbound by a mean 7% (0.9 eV). Removal energies haven't been checked against measurements, and aren't etch rates. They can jump by several eV between coverages, with how well the hole heals. Of about 1,600 whose remaining atoms another calculation also reached, a fifth were over 10% lower with the rest in its lowest known form. RPBE's removal energies can be far below the others'. In one test each on Si, TiN and HfO₂, relaxing the slabs in RPBE at its own volume raised them by 1, 5 and 19% (up to 0.65 eV), which closed under a fifth of that difference. A second search, twice as hard and from another seed, ended over 0.05 eV a cell above or below the first in 3 of 78 plain overlayers, and in 33 of 76 rebuilt layers. Those 33 differed by a median 3% of the mean reaction energy (0.04 eV), and four by over 10%. On the same structures and one k-point, VASP differed from our DFT code by a mean 0.7% in both 173 reaction energies (0.01 eV) and 100 removal energies (0.03 eV).", "lowest_structure_in_r²SCAN+rVV10": "The added atoms lie on the surface, and break none of its back bonds. Still whole: 0 of the 1 HCl. Formed, and still on the surface: 1 H₂O.", "reaction_energies_eV (negative is downhill)": [{"reaction": "HCl(g) → HCl(surface, split or whole)", "mean_from_the_starting_surface": {"r²SCAN+rVV10": -0.49, "RPBE": -0.23, "rev-vdW-DF2": -0.45, "HSE06": -0.36}, "methods_on_its_sign": "they agree"}], "taking_off_an_atom": {"about": "The energy to take one atom of the surface into the gas, alone or with ligands from within 5 Å. PET-MAD-S ranked up to 12 unlike atoms that have enough within that reach, mostly with only their own and the nearest others, and DFT relaxed what the easiest of those left behind. That had no further search, so each value is an upper bound on its reaction's energy in this cell. A lone atom was taken from a modified site. Bonds and moves are net changes, since a like atom can drop into the hole. Only these products were tried.", "from_this_surface": [{"leaves_as": "H₂O(g)", "its_unpaired_electrons_in_r²SCAN+rVV10": 0, "energy_eV": {"r²SCAN+rVV10": 0.66, "RPBE": 0.35, "rev-vdW-DF2": 0.62, "HSE06": 0.52}, "methods_on_the_sign": "they agree", "its_ligands": "It had 2 of its 2 ligands already.", "atoms_tried": 12, "largest_move_of_the_rest_Å": 0.3}]}, "the_modified_layer": {"about": "All in r²SCAN+rVV10, as means over each group. For the surface's own atoms, two numbers are the values before and after the modification. Bonds are judged by distance. A back bond joins two of the starting surface's atoms, other than H and terminal groups, and counts as broken once it's 25% longer or another atom has gone into it. ICOHP (more negative for a stronger covalent bond, and not a bond energy) and the bond order ICOBI come from our DFT code's own, still provisional projection, and compare only between bonds of the same elements. Bader's charges are left out where their basins are in doubt. Löwdin's depend on the projection, and show only trends.", "added_atoms": [{"atoms": "1 Cl, bonded to 1 Si", "height_over_those_Å": 1.92, "Bader_charge_e": -0.79, "Löwdin_charge_e": -0.24, "Cl–Si": {"length_Å": 2.036, "ICOHP_eV": -8.01, "ICOBI": 0.88}}, {"atoms": "1 H, bonded to 1 O", "height_over_those_Å": 0.32, "Bader_charge_e": 0.58, "Löwdin_charge_e": 0.43, "H–O": {"length_Å": 0.961, "ICOHP_eV": -9.12, "ICOBI": 0.82}}], "lowest_and_highest_added_atom_over_the_starting_top_Å": [-0.05, 1.57], "mean_distance_to_the_nearest_like_added_atom_Å": {"Cl": 12.86, "H": 12.86}, "the_surface's_atoms": [{"atoms": "1 lifted O, bonded to 1 H of the added atoms", "rise_Å": 1.73, "Bader_charge_e": [-1.46, -1.19], "change_of_Löwdin_charge_e": 0.08}, {"atoms": "1 Si, bonded to 1 Cl of the added atoms", "rise_Å": -0.03, "Bader_charge_e": [3.35, 3.3], "change_of_Löwdin_charge_e": -0.16, "back_bonds_an_atom": {"before": 3.0, "kept": 3.0}, "kept_back_bonds": {"to": "O", "length_Å": [1.617, 1.609], "ICOHP_eV": [-9.0, -8.94], "ICOBI": [0.752, 0.767]}}], "broken_back_bonds_in_the_cell": 0, "held_by_hydrogen_bonds_alone": {"H₂O": 1}}, "levels_eV": {"about": "The edges are the highest filled and lowest empty levels on the mesh, from the vacuum over the top face. The whole slab's are often states of its untreated back. They are a thin slab's, which may be surface states, and aren't the bulk's ionisation energy or electron affinity.", "edges": {"r²SCAN+rVV10": {"before": {"whole_slab": [-8.3, -1.58]}, "after": {"whole_slab": [-8.13, -1.52]}}, "HSE06": {"before": {"whole_slab": [-9.16, -1.4]}, "after": {"whole_slab": [-9.0, -1.35]}}}, "rise_of_the_vacuum_level_over_the_held_atoms'_potential": {"r²SCAN+rVV10": -0.01, "RPBE": -0.01, "rev-vdW-DF2": -0.02, "HSE06": -0.01}}, "other_structures": {"others_that_r²SCAN+rVV10_relaxed_to_within_0.01_to_0.2_eV_a_cell": 10, "some_with_other_sites_or_bonds (which needn't be the next lowest)": [{"r²SCAN+rVV10_energy_above_this_one_eV_a_cell": 0.03, "added_atoms": "1 Cl bonded to 1 H; 1 H bonded to 1 Cl. Broken bonds of the surface's own: 0."}]}, "structure": {"about": "Relaxed in r²SCAN+rVV10, in Cartesian Å, and without its 52 deepest atoms.", "cell": [[12.857, 0.0, 0.0], [-2.052, 12.692, 0.0], [0.0, 0.0, 28.0]], "added": ["H 11.15 7.87 11.89", "Cl 8.66 4.90 10.28"], "others": ["O 10.47 7.27 11.58", "H 10.96 6.53 11.17", "H 9.16 8.01 10.73", "H 5.11 10.71 10.40", "H -0.65 4.38 10.34", "H 3.35 1.11 10.31", "O -0.55 5.33 10.26", "O 8.45 8.49 10.25", "H 6.16 8.03 10.20", "H 0.64 1.82 10.19", "O 4.66 11.54 10.17", "O 3.00 2.00 10.17", "H 2.39 11.29 10.16", "O 5.26 8.08 9.85", "O -0.25 1.81 9.83", "O 1.49 11.34 9.82", "O 10.07 10.13 8.86", "O 0.96 6.94 8.84", "O 4.65 3.70 8.84", "O 8.37 0.53 8.83", "Si 8.79 9.13 8.81", "Si -0.31 5.95 8.77", "Si 3.36 2.72 8.75", "Si 5.03 12.23 8.75", "O 7.46 9.97 8.40", "O 11.24 6.82 8.39", "O 2.06 3.60 8.38", "O 5.77 0.42 8.38", "Si 5.03 7.43 8.38", "Si 12.43 1.12 8.37", "Si 1.27 10.64 8.36", "Si 8.63 4.23 8.36", "O 9.51 2.89 8.27", "O -1.62 12.46 8.25", "O 2.11 9.28 8.25", "O 5.83 6.03 8.25", "O -0.28 10.27 8.12", "O 3.47 7.09 8.12", "O 10.89 0.72 8.10", "O 7.13 3.82 7.94", "Si -1.75 10.89 7.88", "Si 9.41 1.32 7.88", "Si 2.00 7.71 7.88", "Si 5.66 4.48 7.84", "O 9.02 8.00 7.67", "O -0.14 4.78 7.66", "O 5.25 11.10 7.61", "O 3.58 1.60 7.60", "O 9.23 5.36 7.39", "Si 10.02 6.78 7.32", "Si 0.88 3.59 7.28", "Si 6.30 9.91 7.28", "Si 4.61 0.40 7.26", "O 5.56 8.47 7.25", "O 0.09 2.17 7.24", "O 1.78 11.68 7.21", "O 10.61 10.67 6.36", "O 1.49 7.49 6.35", "O 8.92 1.13 6.35", "O 5.12 4.31 6.33"]}, "run_times": ["r²SCAN+rVV10 relaxation of the starting surface in our DFT code, with other functionals' single points (112 atoms): 327 s on 16 vCPUs (AMD EPYC).", "r²SCAN+rVV10 relaxations of a gas in our DFT code, with other functionals' single points, 2 runs (2 to 3 atoms): 291 to 800 s each on 8 vCPUs (AMD EPYC).", "relaxations with the treatment undone, on the learned potential PET-MAD-S (1.6): 24 s on 16 vCPUs (AMD EPYC).", "HSE06 single points in our DFT code, from r²SCAN+rVV10's states (112 atoms): 36 s on one H100.", "basin hopping on the learned potentials PET-MAD-XS and PET-MAD-S (1.6), 2 runs (114 atoms): 1,363 to 1,423 s each on 16 vCPUs (AMD EPYC).", "r²SCAN+rVV10 relaxations of a coverage's candidates in our DFT code, with other functionals' single points (114 atoms): 2,117 s on 16 vCPUs (AMD EPYC).", "relaxations with a learned potential, and not DFT (114 atoms): 2 s on one shared H100.", "r²SCAN+rVV10 relaxations of the surfaces that products leave behind, in our DFT code, with other functionals' single points (111 atoms): 329 s on 16 vCPUs (AMD EPYC).", "HSE06 single points in our DFT code, from r²SCAN+rVV10's states (114 atoms): 50 s on one H200."]}